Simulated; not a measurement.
{"formula": "Na5CeO4", "space_group": "C2/m", "property": "orbital make-up of the electronic states", "method": {"name": "r²SCAN+U (U = 1 eV on Ce), with Löwdin's projections of the states", "program": "dft", "known_error": "We haven't tested it with a U on an f shell, and without a U another choice of orbitals often changes a share by 10 to 60% of itself, and typically moves a centre by 0.1 eV, or by 0.3 for an early metal's d and 0.7 for a metal's p."}, "notes": ["The DFT code projects the states on free atoms' orbitals, made orthogonal by Löwdin's method, and our own script averages over energy, so counts and shares are approximate.", "A shell's centre is the mean energy of the middle 80% of its filled states, over all its element's atoms, and its marks are the means around their 10% and 90% points. Its count includes its share of the bonds, so a formally empty shell has one too.", "What a shell has below the lowest energy that is counted, as in the 2s bands of N, O and F, is left out, so its count can be short.", "Energies are from the Fermi level, and states are counted down to −12 eV. A shell may have gaps between its marks, so its centre is a mean and needn't be a level. Weight in a distant band can pull a mark far out, and the centre too.", "The U lowers the filled states of the shell that it acts on and raises the empty ones, so these figures depend on its size.", "Densities of states are of both spins, and are converged to about 5%, except beside narrow peaks and in dips. Those at the Fermi level are averaged over about 0.1 eV, so beside a steep edge they take in its tail.", "The d shell of Ce is wide enough to take in part of the neighbours' states, so its weight in the filled states and at the Fermi level can be too high.", "These states are calculated without spin–orbit coupling, which would split Ce 4f."], "caution": "Some of these results are doubtful; see the notes after them.", "values": {"filled_shells": {"Ce 5d": {"electrons_per_atom": 1.6, "centre_eV": -4.15, "lower_mark_eV": -4.7, "upper_mark_eV": -3.2}, "Ce 4f": {"electrons_per_atom": 0.9, "centre_eV": -2.85, "lower_mark_eV": -3.7, "upper_mark_eV": -1.9}, "O 2p": {"electrons_per_atom": 5.0, "centre_eV": -3.32, "lower_mark_eV": -4.4, "upper_mark_eV": -2.5}}, "states_at_the_fermi_level_per_eV_per_atom": 0.079, "mean_states_per_eV_per_atom_in_ranges_from_the_fermi_level": {"−1.5 to 0 eV": 0.067, "−0.3 to 0 eV": 0.093, "0 to 0.3 eV": 0.073, "0 to 1.5 eV": 0.99}, "shares_at_the_fermi_level_percent": {"O 2p": 9, "Ce 4f": 6, "Ce 5d": 1, "the rest": 83}, "states_at_the_fermi_level_per_eV_per_atom_of_its_element": {"Ce 5d": 0.008, "Ce 4f": 0.05, "O 2p": 0.019}}, "structure": {"cell": {"a": 14.406, "b": 3.517, "c": 6.827, "beta": 99.67}, "sites": [["Na", "2a", 0, 0, 0], ["Na", "4i", 0.3222, 0, 0.6344], ["Na", "4i", 0.3404, 0, 0.2055], ["Ce", "2c", 0, 0, 0.5], ["O", "4i", 0.1534, 0, 0.5741], ["O", "4i", 0.4941, 0, 0.7265]], "relaxed_in": "r²SCAN+U (U = 1 eV on Ce)", "starting_structure": "a calculated one from the Alexandria database"}, "ground_state": {"method": "r²SCAN+U", "program": "dft", "energy_above_hull_meV_per_atom": 28, "magnetic_order": "none"}, "notes_on_the_results": {"notes": ["Within 1.5 eV of the Fermi level the density of states, per eV and atom and averaged over about 0.1 eV, is highest (1.84) at +0.65 eV. It stays above half of that from +0.53 to +1.43 eV. Unaveraged, it is under 0.002, as in a gap or a very light band, from about −2.14 to −0.99 eV.", "The rest of the states lies in shells that aren't named, such as most elements' outer s, or in no orbital, as between the atoms. At the Fermi level it is so large that the named shells are a poor description. Most metals' empty p shells aren't projected on, so their neighbours' counts and shares take in part of that weight.", "The remaining notes are on the crystal's structure and ground state.", "The crystal comes out as a metal with its U, which suits insulators: a U favours moments, and an order of charges or orbitals that would open a gap can be missed."]}, "run_times": {"this_property": ["r²SCAN+U single point with density of states (10 atoms, 600 k-points, 3,610-point k-mesh for the density of states): 73 s on 16 vCPUs (Intel Xeon)."]}}